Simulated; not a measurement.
{"material": "amorphous Zr₆₂Al₁₆Ta₁₄Y₈ oxide", "family": "amorphous high-κ oxides", "design": {"base": "Zr", "second": "Ta", "second_percent": 14, "third": "Y", "third_percent": 8, "fourth": "Al", "fourth_percent": 16, "nitrogen": 0}, "nominal_atomic_percent": {"Al": 5.42, "O": 66.1, "Ta": 4.75, "Y": 2.71, "Zr": 21.02}, "method": "The learned potential PET-MAD-S 1.6 cooled 6 melts of about 100 atoms (starting temperature 3700 to 4200 K) at 81 to 93 K/ps, with its pressure corrected to DFT's, to 45% of their starting temperature, and then to 300 K in a few ps. r²SCAN+rVV10 then relaxed each glass's atoms and volume at 0 K. Springs kept the hot anions from pairing. So fast a quench leaves more disorder than a real glass has, and the composition may really crystallise or unmix. VASP then calculated the cells in r²SCAN+rVV10 at one k-point, without spin. A cell counts as relaxed if no force is over 0.15 eV/Å. A learned potential proposes how the ions follow a strain or a field, and directions in which it slides are pinned. That can leave one cell's modulus a fifth too high. The moduli are Voigt's averages, an upper bound. Neighbours are counted within 1.32 times the cation's usual distance to its three nearest anions, and their means are over the cations. The mean bond length averages each kind of bond's median. The formation energy is from the elements' crystals and molecules, whose runs had their own cutoff and k-meshes, with no correction. The electrons' responses are plain r²SCAN's. The spectrum is of independent electrons on a finer mesh, with the empty bands raised by HSE06's shift. Tauc's line is fitted where α is 30,000 to 200,000 per cm, and no gap is given where it ends well below the cells' lowest transitions. The index is at 633 nm, from ε∞ in a finite field, with that spectrum's dispersion.", "check_against_measurements": {"summary": "Against measurements on dense films and bulk glasses of oxides and oxynitrides, this method's mean error, and its root-mean-square error in a change, were: density 1% low and 5% (45 cases); Young's modulus 18% low and 21% (29 cases); index 1% high and 3% (34 cases); dielectric constant κ 3% low and 37% (76 cases); Tauc gap 13% low and 23% (31 cases, and 1 with no value). Over amorphous materials of all sorts, they were 1% high and 2% for 50 bond lengths, and 1% high and 13% for 53 coordination numbers. No formation energy or thermal conductivity was compared.", "properties": {"density": {"bar": "met", "least_change_taken_as_resolved": "12%"}, "Young's modulus": {"bar": "missed, with an error in a change of 21% (23% among films), against a bar of 11% and 64% for predicting no change", "least_change_taken_as_resolved": "26%"}, "refractive index": {"bar": "missed, with an error in a change of 4.1% among films, against a bar of 3.5% and 19% for predicting no change", "least_change_taken_as_resolved": "7%"}, "dielectric constant κ": {"bar": "missed, with an error in a change of 37% (45% among films), against a bar of 15% and 90% for predicting no change", "least_change_taken_as_resolved": "57%"}, "Tauc gap": {"bar": "missed, with an error in a change of 23%, against a bar of 9% and 39% for predicting no change", "least_change_taken_as_resolved": "26%"}, "mean bond length": {"bar": "missed, with an error in a change of 2.7% among films, against a bar of 2% and 22% for predicting no change", "least_change_taken_as_resolved": "4%"}, "mean coordination number": {"bar": "missed, with an error in a change of 13% (15% among films), against a bar of 10% and 69% for predicting no change", "least_change_taken_as_resolved": "17%"}}}, "known_limit": "In the comparison with measurements, five of nine films with much La or Zr had a calculated κ of 1.6 to 1.8 times the measured one, though two of LaLuO₃ had a third too little. So a rise in κ that comes from adding either may not be real.", "density_g_per_cm3": {"mean": 5.649, "standard_error": 0.02, "cells": 6}, "youngs_modulus_gpa": {"mean": 146.581, "standard_error": 3.713, "cells": 6}, "refractive_index": {"mean": 2.101, "standard_error": 0.007, "cells": 4}, "static_dielectric_constant": {"mean": 20.068, "standard_error": 0.244, "cells": 4}, "tauc_gap_ev": {"mean": 5.117, "standard_error": 0.072, "cells": 4}, "mean_coordination": {"mean": 6.157, "standard_error": 0.016, "cells": 6}, "mean_bond_length_angstrom": {"mean": 2.088, "standard_error": 0.004, "cells": 6}, "formation_energy_ev_per_atom": {"mean": -3.526, "standard_error": 0.004, "cells": 6}, "reuss_lower_bound_on_youngs_modulus_gpa": 137.214, "neighbours": {"Al": {"O": {"number": 4.545, "median_distance_angstrom": 1.802}}, "O": {"Al": {"number": 0.377, "median_distance_angstrom": 1.802}, "Ta": {"number": 0.435, "median_distance_angstrom": 1.977}, "Y": {"number": 0.281, "median_distance_angstrom": 2.315}, "Zr": {"number": 2.063, "median_distance_angstrom": 2.133}}, "Ta": {"O": {"number": 5.966, "median_distance_angstrom": 1.977}}, "Y": {"O": {"number": 7.0, "median_distance_angstrom": 2.315}}, "Zr": {"O": {"number": 6.516, "median_distance_angstrom": 2.133}}}, "spectrum": {"note": "Near and below the gap it includes the defect states that so fast a quench leaves.", "photon_energy_ev": [4.1, 4.6, 5.1, 5.6, 6.1, 6.6, 7.1, 7.6, 8.1], "epsilon_2": [0.0, 0.0, 0.046, 0.401, 1.563, 3.296, 4.691, 5.211, 5.289]}, "notes_on_the_results": {"remarks": ["HSE06's highest filled and lowest empty levels at Γ, which may be a defect's, lie 5.01, 5.22, 4.76, 5.07 eV apart in the cells. It puts the six levels on each side of the gap 1.12 eV further apart, on average, than r²SCAN does.", "Tauc's line is fitted to the cells' mean r²SCAN spectrum of independent electrons, raised by that much, where α is 30,000 to 200,000 cm⁻¹. α first reaches 10,000 cm⁻¹ at 5.25 eV and 100,000 cm⁻¹ at 5.90 eV.", "The cells' own indices are 2.093, 2.104, 2.119, 2.089, and those cells' mean density is 5.654 g/cm³."]}, "run_times": ["melt and quench on the learned potential PET-MAD-S 1.6 (with VASP's single points, to correct its pressure), 6 runs (97 to 103 atoms): 3,874 to 10,172 s each on 4 vCPUs (AMD EPYC, Intel Xeon).", "r²SCAN+rVV10 relaxation in VASP, 6 runs (97 to 103 atoms): 272 to 716 s each on 16 vCPUs (AMD EPYC).", "r²SCAN response to a field in VASP, 4 runs (97 to 103 atoms): 1,922 to 2,633 s each on 16 vCPUs (AMD EPYC).", "r²SCAN+rVV10 force constants in VASP, 4 runs (97 to 103 atoms): 482 to 730 s each on 16 vCPUs (AMD EPYC).", "r²SCAN+rVV10 elastic constants in VASP, 6 runs (97 to 103 atoms): 677 to 1,490 s each on 16 vCPUs (AMD EPYC, Intel Xeon).", "HSE06 levels in VASP, 4 runs (97 to 103 atoms): 185 to 313 s each on 16 vCPUs (AMD EPYC, Intel Xeon).", "r²SCAN optical spectrum in VASP, 4 runs (97 to 103 atoms): 565 to 1,665 s each on 16 vCPUs (AMD EPYC)."]}